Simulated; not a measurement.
{"material": "amorphous SiO₂/largely crystalline HfO₂ with an oxide layer of 75% Ga and 25% Nb", "family": "dipole layers between amorphous silica and largely crystalline hafnia", "design": {"dopant": "Nb", "codopant": "Ga", "share": 75}, "added_cations_1e14_per_cm2": {"Ga": 5.44, "Nb": 1.81}, "method": "Learned potentials made this structure. NEP89 quenched the two films, and PET-MAD relaxed them, and then, with every mass set to 25 u, melted the middle of the stack at 5000 K, held it at 3200 K for 4.5 ps, cooled it to 1400 K in 9 ps and then to 100 K, and relaxed it. r²SCAN at 500 eV (PAW, Γ point, dipole correction) then relaxed it for up to 12 steps, towards 0.12 eV/Å. Atoms tagged 0 stayed where the potentials put them, and those tagged 2 moved as one body. The undoped stacks' and crystalline oxides' values were calculated beforehand in the DFT code, with the same PAW files. A threshold shift is the vacuum step of a blank, which is the same stack with a layer of HfO₂, less this stack's.", "check_against_measurements": "This method missed its check: for six elements, differences between mean shifts were 0.32 V off, where 0.25 was allowed and predicting no change gives 0.44. That supports a large change's direction, and not its size. The other quantities are unchecked. No measured shift was compared for Ga. No measured shift was compared for Nb.", "limits": "There is no silicon channel, gate metal or fixed charge, and the layer was put at the interface by hand. The potentials have no explicit long-range electrostatics. PET-MAD's energies favour large dipoles more than r²SCAN's do, so it probably exaggerates differences between layers. The slab's free faces can set its gap. The melt's height is fixed by an assumed volume for each oxide, which the added thickness mostly repeats.", "note": "This is one small glass. Its step scatters from glass to glass by 0.6 to 1.2 V, depending on the layer, so only the mean of many is a prediction. A state's shares are as the DFT code divides it among the atoms, and another division would give other shares.", "zero_of_the_shifts": "The blank only adds HfO₂ to HfO₂, which should shift nothing, yet its vacuum step lies 0.26 ± 0.05 V from that of the stack with no layer, for an unknown cause. So the zero of these shifts is unsure by about that much, and those from the blank were mostly more negative than the measured ones.", "threshold_shift_of_all_cells_V": {"mean": 0.107, "standard_error": 0.062, "cells": 126, "mean_from_the_stack_with_no_layer": 0.369}, "r2SCAN": {"vacuum_step_hafnia_less_silica_eV": -1.789, "slab_gap_eV": 3.716, "highest_filled_state_shares": {"Si": 0.0, "O": 0.94, "Hf": 0.03, "Nb": 0.0, "Ga": 0.01}, "lowest_empty_state_shares": {"Si": 0.0, "O": 0.35, "Hf": 0.09, "Nb": 0.55, "Ga": 0.01}, "threshold_shift_V": 0.827, "largest_force_left_eV_per_angstrom": 0.551, "dopants": {"Ga": {"effective_coordination_number": 4.26, "oxygen_bond_angstrom": 1.875, "share_of_its_oxygens_on_Si": 0.3, "share_of_its_oxygens_on_Hf": 0.65}, "Nb": {"effective_coordination_number": 3.94, "oxygen_bond_angstrom": 1.874, "share_of_its_oxygens_on_Si": 0.12, "share_of_its_oxygens_on_Hf": 0.62}}, "Si_O_Si_bridges": 44, "oxygens_on_one_Si": 8, "O_O_bonds": 0}, "structure_from_the_learned_potentials": {"cell_angstrom": [10.5, 10.5, 29.0], "elements": "Si O Si O O Si Si O Si O O O O Si O Si O O O O Si O Si O O Si Si Si O O O O Si O O Si O O O Si O O O Si O Si O O O O O O O Si Si O O O O O O O Si Si Si O Si O O Si O O Hf Hf Hf Hf Hf O O O Hf Hf O Hf Hf O O O O O O Hf O O O O O O Hf Hf O Hf O O O O O O Hf O O O Hf O Hf O Hf Hf O O O O O Hf O Hf O O O O O Hf Hf O Hf Hf O O O O O O O O O O O Nb Ga O Nb O O O O Ga O O Ga Ga Ga O O Ga O O", "tags": "1111001010010000000001011110000101010010101000101011001100011111111100112221222221112211211212121111121211121212221211212212121212211221211121221111111111111111111111", "positions_angstrom": [[7.896, 5.175, 8.791], [4.894, 3.394, 11.948], [1.055, 2.201, 10.967], [9.234, 0.007, 15.039], [0.617, 8.298, 5.768], [5.634, 7.336, 8.449], [4.407, 4.017, 13.404], [6.863, 6.361, 8.899], [10.222, 9.108, 11.976], [8.092, 10.269, 7.845], [0.619, 5.64, 5.904], [4.928, 7.947, 9.734], [3.835, 1.949, 5.278], [0.667, 4.243, 6.734], [4.625, 6.351, 7.623], [8.202, 0.136, 6.25], [4.425, 3.103, 7.52], [7.179, 9.641, 5.438], [0.771, 4.534, 8.333], [8.822, 2.155, 8.479], [4.677, 1.736, 8.358], [3.672, 6.372, 17.913], [8.435, 2.931, 7.112], [2.707, 9.372, 9.795], [6.794, 4.659, 16.647], [2.844, 6.603, 12.823], [3.847, 2.349, 11.3], [1.352, 7.004, 6.364], [7.817, 1.752, 6.127], [5.42, 7.312, 5.277], [9.778, 3.491, 6.412], [0.168, 9.251, 10.439], [3.579, 0.453, 5.921], [8.352, 2.438, 12.131], [2.006, 3.444, 6.302], [3.769, 8.498, 10.72], [9.753, 10.49, 5.77], [1.272, 7.04, 7.998], [2.919, 7.249, 11.328], [5.799, 8.831, 5.843], [4.502, 9.207, 11.95], [2.869, 7.014, 5.816], [2.396, 3.087, 11.096], [7.788, 0.97, 8.893], [6.238, 1.427, 8.682], [0.658, 9.84, 6.266], [8.023, 4.35, 10.191], [2.009, 0.063, 5.712], [9.256, 6.001, 8.428], [0.725, 9.852, 7.875], [7.916, 0.472, 10.382], [7.574, 2.232, 16.803], [3.978, 0.544, 7.499], [3.627, 3.347, 6.124], [10.492, 6.152, 11.988], [1.195, 1.058, 9.829], [5.976, 8.555, 7.436], [4.214, 4.76, 5.525], [7.401, 4.099, 7.635], [1.304, 6.014, 12.911], [9.731, 7.594, 12.245], [4.119, 1.771, 9.844], [8.994, 3.716, 11.321], [0.326, 5.997, 8.852], [7.895, 0.87, 11.932], [3.994, 5.518, 13.037], [1.249, 9.984, 9.432], [9.45, 4.94, 12.297], [4.566, 9.791, 5.36], [4.319, 6.324, 6.02], [10.319, 3.149, 10.607], [0.444, 6.152, 10.432], [6.827, 4.483, 22.191], [9.414, 2.73, 23.29], [4.164, 9.732, 23.283], [5.216, 9.756, 19.506], [9.416, 9.73, 23.287], [8.267, 0.983, 23.715], [5.418, 6.231, 21.707], [2.696, 6.232, 21.902], [1.58, 4.483, 22.194], [10.43, 6.407, 19.629], [3.777, 4.792, 19.864], [5.173, 6.311, 19.478], [9.413, 6.229, 23.289], [5.458, 4.486, 23.666], [3.15, 3.253, 14.052], [1.13, 6.471, 18.082], [0.208, 7.985, 23.656], [3.107, 7.668, 13.979], [6.512, 9.992, 17.906], [1.58, 7.983, 22.186], [9.316, 0.972, 20.034], [8.266, 4.483, 23.718], [4.976, 2.753, 17.667], [0.207, 4.478, 23.664], [9.212, 10.226, 17.967], [1.362, 0.868, 20.074], [10.39, 9.78, 19.637], [2.54, 0.87, 18.383], [3.077, 10.477, 14.55], [6.829, 7.978, 22.188], [4.0, 8.049, 19.835], [2.693, 2.735, 21.906], [5.352, 1.278, 15.156], [2.091, 4.081, 16.497], [3.749, 9.716, 17.912], [0.169, 2.725, 21.708], [2.403, 4.811, 18.233], [7.948, 6.229, 21.896], [6.614, 7.946, 20.068], [5.414, 2.741, 21.707], [6.83, 0.983, 22.188], [2.693, 9.733, 21.895], [0.109, 2.529, 19.583], [5.456, 0.984, 23.655], [4.992, 10.196, 13.611], [4.713, 3.001, 19.693], [8.267, 7.976, 23.715], [0.81, 4.5, 19.809], [7.943, 2.734, 21.901], [3.017, 7.986, 23.713], [0.688, 1.909, 17.739], [4.164, 2.734, 23.292], [0.792, 9.518, 13.148], [1.578, 0.982, 22.188], [0.866, 1.589, 12.476], [3.017, 0.981, 23.714], [2.715, 2.839, 18.914], [0.166, 9.734, 21.702], [5.458, 7.983, 23.659], [7.845, 1.067, 18.508], [2.59, 8.059, 18.37], [3.016, 4.486, 23.723], [4.165, 6.233, 23.292], [9.795, 9.249, 16.346], [5.416, 9.728, 21.699], [9.262, 8.087, 19.536], [8.766, 5.811, 18.518], [6.27, 4.506, 19.89], [0.173, 6.228, 21.709], [6.564, 0.981, 20.027], [0.207, 0.978, 23.662], [7.94, 9.73, 21.906], [8.235, 8.051, 16.688], [1.016, 8.448, 15.862], [5.753, 8.958, 14.936], [5.865, 2.766, 16.0], [6.391, 8.614, 16.528], [6.617, 0.538, 12.765], [8.355, 4.245, 17.379], [5.609, 3.939, 14.495], [6.09, 7.204, 17.778], [0.952, 1.65, 14.945], [3.691, 1.154, 12.381], [10.35, 0.67, 13.787], [4.056, 0.929, 19.761], [9.161, 10.355, 12.382], [0.734, 2.974, 16.162], [7.789, 7.511, 18.53], [2.04, 8.971, 14.491], [1.223, 9.699, 18.117], [9.693, 4.009, 16.15], [2.481, 1.61, 13.781], [1.29, 8.01, 20.075], [8.77, 3.046, 18.866]]}, "structure_after_r2SCAN": {"cell_angstrom": [10.5, 10.5, 29.0], "elements": "Si O Si O O Si Si O Si O O O O Si O Si O O O O Si O Si O O Si Si Si O O O O Si O O Si O O O Si O O O Si O Si O O O O O O O Si Si O O O O O O O Si Si Si O Si O O Si O O Hf Hf Hf Hf Hf O O O Hf Hf O Hf Hf O O O O O O Hf O O O O O O Hf Hf O Hf O O O O O O Hf O O O Hf O Hf O Hf Hf O O O O O Hf O Hf O O O O O Hf Hf O Hf Hf O O O O O O O O O O O Nb Ga O Nb O O O O Ga O O Ga Ga Ga O O Ga O O", "tags": "1111001010010000000001011110000101010010101000101011001100011111111100112221222221112211211212121111121211121212221211212212121212211221211121221111111111111111111111", "positions_angstrom": [[7.893, 5.178, 8.782], [4.821, 3.622, 11.777], [1.032, 2.287, 10.921], [9.278, 0.252, 15.037], [0.617, 8.298, 5.768], [5.634, 7.336, 8.449], [4.499, 4.225, 13.276], [6.863, 6.361, 8.899], [10.22, 9.212, 12.024], [8.092, 10.269, 7.845], [0.619, 5.64, 5.904], [4.904, 7.942, 9.734], [3.835, 1.949, 5.278], [0.667, 4.243, 6.734], [4.625, 6.351, 7.623], [8.202, 0.136, 6.25], [4.425, 3.103, 7.52], [7.179, 9.641, 5.438], [0.771, 4.534, 8.333], [8.822, 2.155, 8.479], [4.677, 1.736, 8.358], [3.204, 6.876, 17.787], [8.435, 2.931, 7.112], [2.706, 9.433, 9.717], [6.448, 5.046, 16.461], [2.793, 6.75, 12.847], [3.795, 2.515, 11.224], [1.352, 7.004, 6.364], [7.817, 1.752, 6.127], [5.42, 7.312, 5.277], [9.778, 3.491, 6.412], [0.198, 9.355, 10.494], [3.579, 0.453, 5.921], [8.342, 2.508, 12.152], [2.006, 3.444, 6.302], [3.742, 8.579, 10.67], [9.753, 10.49, 5.77], [1.272, 7.04, 7.998], [2.855, 7.404, 11.359], [5.799, 8.831, 5.843], [4.441, 9.381, 11.861], [2.869, 7.014, 5.816], [2.34, 3.226, 11.008], [7.788, 0.97, 8.893], [6.238, 1.427, 8.682], [0.658, 9.84, 6.266], [7.985, 4.382, 10.199], [2.009, 0.063, 5.712], [9.254, 5.991, 8.412], [0.725, 9.852, 7.875], [7.932, 0.513, 10.393], [7.593, 2.606, 16.32], [3.978, 0.544, 7.499], [3.627, 3.347, 6.124], [10.482, 6.229, 11.98], [1.193, 1.128, 9.803], [5.976, 8.555, 7.436], [4.214, 4.76, 5.525], [7.401, 4.099, 7.635], [1.295, 6.071, 12.9], [9.751, 7.681, 12.256], [4.099, 1.831, 9.833], [8.967, 3.782, 11.33], [0.322, 6.0, 8.845], [7.892, 0.94, 11.936], [4.011, 5.724, 13.022], [1.24, 10.045, 9.423], [9.443, 5.011, 12.289], [4.566, 9.791, 5.36], [4.319, 6.324, 6.02], [10.267, 3.197, 10.587], [0.423, 6.199, 10.422], [6.293, 5.004, 22.085], [8.88, 3.251, 23.184], [3.63, 10.253, 23.176], [4.673, 10.255, 19.413], [8.883, 10.25, 23.181], [7.734, 1.504, 23.609], [4.884, 6.752, 21.6], [2.162, 6.753, 21.796], [1.046, 5.004, 22.088], [10.036, 6.885, 19.523], [3.403, 5.146, 19.643], [4.669, 6.789, 19.381], [8.88, 6.749, 23.183], [4.924, 5.006, 23.56], [3.381, 3.445, 14.166], [0.678, 6.913, 17.962], [-0.326, 8.506, 23.55], [2.977, 7.804, 14.027], [6.011, 10.376, 17.826], [1.047, 8.504, 22.08], [8.671, 1.499, 19.912], [7.732, 5.004, 23.612], [5.461, 2.808, 17.715], [-0.327, 4.999, 23.557], [8.683, 10.8, 17.807], [0.787, 1.501, 19.96], [9.786, 10.345, 19.554], [2.078, 1.457, 18.339], [2.972, 10.707, 14.496], [6.296, 8.499, 22.081], [3.541, 8.547, 19.649], [2.16, 3.256, 21.8], [5.298, 1.473, 15.024], [1.688, 4.781, 16.201], [3.184, 10.295, 17.84], [-0.365, 3.246, 21.602], [2.027, 5.256, 18.03], [7.414, 6.75, 21.79], [6.132, 8.444, 19.969], [4.881, 3.262, 21.6], [6.297, 1.504, 22.082], [2.159, 10.254, 21.788], [-0.581, 3.067, 19.524], [4.923, 1.505, 23.548], [4.887, 10.399, 13.506], [4.549, 3.395, 19.465], [7.734, 8.496, 23.609], [0.446, 4.934, 19.704], [7.409, 3.255, 21.795], [2.483, 8.507, 23.607], [0.332, 2.725, 17.737], [3.63, 3.255, 23.186], [0.744, 9.642, 13.228], [1.044, 1.503, 22.082], [0.902, 1.722, 12.461], [2.483, 1.502, 23.607], [2.889, 3.273, 18.128], [-0.368, 10.255, 21.596], [4.924, 8.504, 23.553], [7.203, 1.602, 18.288], [2.047, 8.559, 18.147], [2.483, 5.007, 23.617], [3.632, 6.754, 23.186], [9.632, 9.616, 16.482], [4.882, 10.249, 21.593], [8.825, 8.566, 19.455], [8.403, 6.244, 18.416], [5.888, 5.036, 19.872], [-0.361, 6.749, 21.603], [6.021, 1.5, 19.947], [-0.326, 1.499, 23.556], [7.406, 10.251, 21.799], [7.962, 8.494, 16.722], [1.066, 8.826, 16.091], [5.522, 9.163, 14.872], [5.865, 3.0, 15.738], [6.106, 8.958, 16.497], [6.581, 0.627, 12.723], [8.058, 4.766, 17.126], [5.861, 4.08, 14.153], [5.736, 7.511, 17.692], [0.887, 2.061, 14.938], [3.66, 1.404, 12.387], [10.388, 0.883, 13.782], [3.51, 1.444, 19.758], [9.154, 10.451, 12.414], [0.449, 3.522, 15.971], [7.36, 7.904, 18.526], [1.995, 9.16, 14.567], [0.603, 10.255, 18.019], [9.404, 4.568, 15.895], [2.476, 1.902, 13.83], [0.822, 8.525, 19.94], [8.181, 3.552, 18.626]]}, "run_times": ["melt and quench of 2 cells with the learned potential PET-MAD, 64 runs (166 atoms): 2,062 to 4,913 s each on 4 vCPUs (AMD EPYC, Intel Xeon).", "r²SCAN relaxation, 128 runs (166 atoms): 105 to 1,262 s each on 16 vCPUs (AMD EPYC, Intel Xeon).", "HSE06 single point, 4 runs (166 atoms): 441 to 734 s each on 16 vCPUs (AMD EPYC)."]}